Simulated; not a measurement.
{"formula": "HfTi3Bi3", "space_group": "R-3", "property": "electric field gradients and quadrupole couplings", "method": {"name": "r²SCAN", "program": "dft", "known_error": "In our tests on 74 crystals, none a known magnet or with a U, 83 quadrupole couplings lay typically 10% from the measured ones, but small ones can be far off, and in four salts with nearly degenerate d orbitals Fe's Mössbauer splittings were mostly 1.6 to 3 times too large."}, "notes": ["The gradients are for atoms at rest. Vzz is the tensor's principal value of largest size. A coupling is the size of eQVzz/h, for the isotope's tabulated quadrupole moment Q (Stone, IAEA, INDC(NDS)-0833, 2021, and for Bi arXiv:2503.19488). The gradients are calculated with harder PAW data than usual, which can change the gradients at elements other than Bi by about a tenth.", "Spin–orbit coupling is left out, which can move the gradients at and beside Hf and Bi. In our tests it moved some heavy elements' by next to nothing, and Bi's in Bi₂Se₃ by over half.", "The gradients are those of the magnetic state, whose order, uneven filling of the orbitals or slight distortion can give a site a gradient or an asymmetry that the structure's symmetry forbids. Where it makes a site's atoms differ, the largest is given. An NQR line leaves out the hyperfine field of that order, which would split it.", "The remaining notes are on the crystal's structure and ground state.", "r²SCAN can give a metal moments that are too large, or that the real one lacks, and can choose the wrong order."], "caution": "Some of these results are doubtful; see the notes after them.", "values": {"sites": {"Hf": {"Vzz_1e21_V_per_m2": 14.4, "asymmetry": 0.0, "isotope": "177Hf", "quadrupole_coupling_size_MHz": 1175, "highest_NQR_line_MHz": 252}, "Ti": {"Vzz_1e21_V_per_m2": 3.79, "asymmetry": 0.78, "isotope": "49Ti", "quadrupole_coupling_size_MHz": 22.6, "highest_NQR_line_MHz": 4.53}, "Bi": {"Vzz_1e21_V_per_m2": 24.5, "asymmetry": 0.36, "Vzz_axis": "at 61° to its shortest bond (to Ti)", "isotope": "209Bi", "quadrupole_coupling_size_MHz": 250, "highest_NQR_line_MHz": 41.2}}}, "structure": {"cell": {"a": 8, "c": 18.325}, "sites": [["Hf", "6c", 0, 0, 0.1622], ["Ti", "18f", 0.0036, 0.2394, 0.5561], ["Bi", "18f", 0.0097, 0.4047, 0.4042]], "relaxed_in": "r²SCAN", "starting_structure": "a calculated one from the Alexandria database"}, "ground_state": {"method": "r²SCAN", "program": "dft", "energy_above_hull_meV_per_atom": 68, "magnetic_order": "ferromagnetic"}, "notes_on_the_results": {"notes": ["By Löwdin's projections, Bi's p orbital along the axis of Vzz holds 1.19 electrons, and the two across it 1.27 each on average. These counts move charge from anions to cations, so they compare only between sites with like neighbours, and to about 0.03 electron. In our tests an imbalance of under 0.2 electron followed the gradient poorly.", "At Hf and Ti, a coarser mesh of k-points may change the gradient by up to a quarter, or by 0.04 × 10²¹ V/m² where it is small."]}, "run_times": {"this_property": ["r²SCAN single point with electric field gradients, 2 runs (14 atoms, spin-polarised, 800 eV cutoff): 2.1 min (324 k-points) and 5.7 min (640 k-points) on 16 vCPUs (Intel Xeon).", "r²SCAN single point (14 atoms, 400 k-points, spin-polarised): 80 s on 16 vCPUs (Intel Xeon).", "Together these used 2.4 vCPU-hours."]}}